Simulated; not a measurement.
{"step": "Ru(acac)2(CO)* → Ru(acac)2* + CO*", "abbreviations": {"acac": "acetylacetonate, C5H7O2"}, "face": "RuAl(100)", "about": "Part of a network of reactions for the thermal atomic layer deposition of RuAl on itself. The slab was cut from the crystal at rev-vdW-DF2's lattice (a = 2.993 Å), and is 8.8 Å thick, with its lowest 57% of atoms held and Al outermost. In rev-vdW-DF2 it had the lowest surface energy of 8 endings of 5 low-index faces that aren't polar, each in its smallest cell, at chemical potentials midway between those of the film's equilibria with its two neighbouring solids. In rev-vdW-DF2's tests of this slab with Cl, CO and an adatom, a finer k-mesh than the energies' moved an energy of adsorption by up to 0.02 eV (0.9%), a wider cell (where the site was the same) by 0.02 eV (0.9%), and more held layers by 0.02 eV (1.2%), where the percentages are of those energies' mean size.", "method": "Plane-wave PAW DFT in our DFT code. rev-vdW-DF2 made the structures and vibrations, from starts that learned potentials proposed, and r²SCAN+rVV10, optB88-vdW and RPBE are single points on those structures. optB88-vdW is close kin to rev-vdW-DF2, so their agreement shows little, and RPBE has no dispersion, so it binds large fragments too weakly. A star marks what is adsorbed. Each fragment is alone in its cell on a clean face, where a film that grows is crowded and rough. Energies are electronic, with no zero-point energy unless they say so. The slab is Al72Ru54, with its lowest 72 atoms held, in a cell of 1.61 nm² by 27.5 Å, with a dipole correction. Its k-mesh is 2×2 shifted for structures and 3×3 for energies, which are extrapolated from a Gaussian smearing of 0.2 eV. Each energy had a search for lower electronic states. rev-vdW-DF2's also tested for a magnet, and the other methods have spin only where it found one. Wavenumbers are with the slab held still, so by the reduced mass the stretch of a bond to one of its atoms is too low, by up to about half where that atom is much the lighter. Reactants and products are each at their lowest found, and apart, from runs that aren't among those timed here. Atoms count as bonded within 1.22 times the sum of their covalent radii plus 0.1 Å, and hollows of different stacking aren't told apart.", "search": "The learned potential PET-MAD began 18 scans and 40 guesses with the bonds half made, and refined the lowest, which it also tried at 24 other places. Another learned potential climbed from 32 copies of the lowest tops. DFT tried 2 of the lowest paths, and a lower one may exist. Moves between sites and conformers are taken to be faster than the step. One calculator jumped between all these structures, which is the likely cause of any warning on its trajectory's energy.", "known_errors": ["Against 15 barriers of small molecules on Ru, Rh, Ir and NiAl, derived from measurements (three are those of functionals that match molecular beams, one of them RPBE), the mean absolute error was 0.41 eV (46% of the mean size) in rev-vdW-DF2, 0.50 (55%) in r²SCAN+rVV10, 0.35 (39%) in optB88-vdW and 0.16 (18%) in RPBE. On average rev-vdW-DF2 put the 7 from the gas 0.56 eV (77%) too low, the 5 splittings on the surface 0.29 eV (31%) too low and the 3 recombinations 0.28 eV (22%) too high. In rev-vdW-DF2, 29 differences between them of over 0.2 eV (0.87 on average) were 58% off, and 86% had the right sign. So rev-vdW-DF2 missed our pass mark (0.2 eV and 25%, with differences under 50% off and 85% right in sign). RPBE met it. Trends between faces are barely tested. No measured case had a halogen, a precursor or a large ligand, or was on Mo or a silicide.", "In all 26 whole reactions that were checked against tabulated enthalpies (of metal halides, carbonyls and RuO₄), all four methods put the way from the gaseous precursor to the film too far uphill, by a mean 1.6 to 1.9 eV a molecule (47% to 57% of the mean size). Their spread doesn't show this error, and how it's shared among the steps is unknown.", "A random 162 steps were searched again on PET-MAD alone, about three times as hard and from another seed. In rev-vdW-DF2 its top was over 0.1 eV lower (about 14% of a typical barrier) in 24, and that much higher in 11. Only 10 of the lower ones were converged saddles that lead to the products, and those were at most 0.5 eV lower.", "As a test of the program alone, VASP made r²SCAN+rVV10 single points on the same structures for 1099 steps of smaller fragments without spin. Its barriers differed from our DFT code's by a mean 0.004 eV (0.6% of their mean size), and by at most 0.03."], "outcome": "The top is a saddle that was converged on DFT's forces, with a negative curvature along its mode. DFT relaxations from its two sides gave the structures before and after it. Those could stop at 0.05 eV/Å, so either may be a shelf and no true minimum.", "top_above_the_reactants_eV": {"rev-vdW-DF2": 1.48, "r²SCAN+rVV10": 1.6, "optB88-vdW": 1.55, "RPBE": 1.86, "range": "0.38 eV, 23% of their mean size (0.12 eV without RPBE)"}, "reaction_energy_eV": {"rev-vdW-DF2": 0.85, "r²SCAN+rVV10": 0.99, "optB88-vdW": 0.85, "RPBE": 0.92, "range": "0.14 eV, 16% of their mean size (0.14 eV without RPBE)", "signs": "agree"}, "rates": {"about": "By transition-state theory, at kT/h over the highest in free energy of the top and the two sides, with no tunnelling, diffusion or count of equivalent paths. Where two fragments meet, a constant is per site, and is to be multiplied by both coverages. The adsorbate's atoms vibrate harmonically on a rigid slab, with imaginary modes and those under 50 cm⁻¹ raised to that, which understates the entropy of what is loosely bound.", "°C": [200, 300, 400], "forward": {"rev-vdW-DF2_zero_point_change_to_the_top_eV": -0.06, "rev-vdW-DF2_prefactor_over_the_top_at_300_°C_per_s": "1.6e+12", "log10_rate_constant_per_s": {"rev-vdW-DF2": [-3.0, -0.3, 1.6], "r²SCAN+rVV10": [-4.3, -1.4, 0.7], "optB88-vdW": [-3.7, -0.9, 1.1], "RPBE": [-7.0, -3.6, -1.2], "range": [4.0, 3.3, 2.8], "range_without_RPBE": [1.3, 1.1, 0.9]}}, "backward": {"rev-vdW-DF2_zero_point_change_to_the_top_eV": -0.01, "rev-vdW-DF2_prefactor_over_the_top_at_300_°C_per_s": "1.1e+11", "log10_rate_constant_per_s": {"rev-vdW-DF2": [4.5, 5.6, 6.4], "r²SCAN+rVV10": [4.6, 5.7, 6.5], "optB88-vdW": [3.7, 5.0, 5.8], "RPBE": [1.1, 2.8, 4.0], "range": [3.5, 2.9, 2.5], "range_without_RPBE": [0.9, 0.7, 0.7]}}}, "in_rev-vdW-DF2": {"apart": {"Ru(acac)2(CO)*": "Ru to 1 Al; O to 1 Al (×5); C to 1 Al", "Ru(acac)2*": "Ru to 2 Al; O to 1 Al (×4)", "CO*": "C to 1 Al"}, "along_the_path": {"before": {"eV_against_the_top_on_the_structures_mesh": -1.5, "parting_Ru1–C30_Å": 1.77, "bonded": "Ru to 1 Al; O to 1 Al (×5); C to 1 Al"}, "top": {"eV_against_the_top_on_the_structures_mesh": 0.0, "parting_Ru1–C30_Å": 3.28, "bonded": "Ru to 2 Al; O to 1 Al (×5); C to 2 Al and 1 Ru"}, "after": {"eV_against_the_top_on_the_structures_mesh": -0.26, "parting_Ru1–C30_Å": 3.82, "bonded": "Ru to 2 Al; O to 1 Al (×4); C to 2 Al and 1 Ru"}}, "at_the_top": {"bonds_to_the_slab_Å": {"Ru1–Al(s)": [2.37, 2.45], "O7–Al(s)": [1.78], "O15–Al(s)": [1.82], "O21–Al(s)": [1.82], "O29–Al(s)": [1.77], "C30–Ru(s)": [1.91], "C30–Al(s)": [2.15, 2.15], "O31–Al(s)": [1.98]}, "own_bonds_Å": {"Ru1–C6": 2.16, "C2–C6": 1.52, "C6–O7": 1.37, "Ru1–C8": 2.32, "C6–C8": 1.46, "C8–C10": 1.39, "C10–C11": 1.5, "C10–O15": 1.31, "C16–C20": 1.5, "C20–O21": 1.3, "Ru1–C22": 2.19, "C20–C22": 1.42, "Ru1–C24": 2.28, "C22–C24": 1.45, "C24–C25": 1.51, "C24–O29": 1.36, "C30–O31": 1.28}, "bader_charge_e": -4.97, "bader_charges_e": {"Ru1": -0.6, "C2": 0.02, "C6": 0.49, "O7": -1.35, "C8": -0.11, "C10": 0.67, "C11": 0.02, "O15": -1.36, "C16": 0.02, "C20": 0.7, "O21": -1.36, "C22": -0.12, "C24": 0.51, "C25": 0.03, "O29": -1.36, "C30": -0.03, "O31": -1.26}, "work_function_eV": {"clean": 3.39, "with_it": 3.58}, "d_band_centre_of_the_bonded_atoms_when_clean_eV": -1.23, "largest_move_of_a_slab_atom_Å": 0.34, "wavenumbers_cm-1": "51 63 65 70 83 95 111 122 147 151 155 167 172 177 186 193 210 217 229 252 265 268 275 281 309 315 331 342 381 394 398 411 414 476 486 493 530 545 585 594 623 626 781 812 855 875 900 909 980 986 989 992 999 1000 1004 1012 1097 1112 1200 1203 1233 1247 1313 1339 1341 1342 1351 1370 1375 1405 1409 1416 1417 1422 1424 1434 1443 1463 1503 2900 2910 2914 2925 2969 2970 2997 2998 3027 3036 3041 3048 3052 3056", "structure_Å": "Ru1 0.00 0.00 2.01; C2 2.39 -0.05 3.92; H3 3.18 -0.65 4.40; H4 2.86 0.84 3.48; H5 1.68 0.26 4.69; C6 1.74 -0.94 2.87; O7 2.68 -1.47 2.02; C8 0.64 -1.75 3.38; H9 0.25 -1.44 4.35; C10 0.16 -2.98 2.93; C11 -0.91 -3.71 3.69; H12 -0.54 -4.71 3.96; H13 -1.78 -3.86 3.03; H14 -1.22 -3.18 4.60; O15 0.60 -3.63 1.88; C16 -3.32 -0.64 3.81; H17 -3.63 -1.48 3.17; H18 -2.65 -1.01 4.59; H19 -4.24 -0.24 4.27; C20 -2.68 0.43 2.97; O21 -3.44 0.86 1.99; C22 -1.43 0.98 3.35; H23 -1.09 0.67 4.34; C24 -0.72 2.05 2.69; C25 0.34 2.78 3.50; H26 1.10 3.22 2.84; H27 -0.16 3.60 4.05; H28 0.85 2.13 4.22; O29 -1.40 2.92 1.89; C30 2.71 1.45 0.86; O31 3.03 2.32 1.73; Al(s) -1.22 -1.01 0.14; Al(s) 0.72 1.17 0.08; Al(s) 2.93 -1.13 0.29; Al(s) 0.88 -3.13 0.16; Al(s) -3.31 1.13 0.20; Al(s) -1.21 3.23 0.15; Ru(s) 3.01 1.11 -1.00; Al(s) 3.05 3.44 0.10"}}, "notes": ["Whatever has over nine atoms other than H is in a wider cell than the rest. Each energy is taken against its own cell's clean slab."], "doubts": ["Some of these results are doubtful; see the notes after them."], "notes_on_the_results": {"doubts": ["On a rigid slab the saddle has no imaginary mode, so its lowest one is left out of the rates."]}, "run_times": ["a search for a fragment's poses with the learned potential PET-MAD (157 atoms): 2,331 s on 16 vCPUs (AMD EPYC).", "a search for a step's saddles with the learned potential PET-MAD (157 atoms): 2,524 s on 16 vCPUs (Intel Xeon).", "rev-vdW-DF2 search for a saddle and its ends in our DFT code, with the learned potential PET-MAD choosing the steps (157 atoms): 1,947 s on 16 vCPUs (AMD EPYC).", "rev-vdW-DF2 relaxation of a slab in our DFT code (126 atoms): 84 s on 16 vCPUs (AMD EPYC).", "rev-vdW-DF2 single point on a slab in our DFT code, with a search for lower electronic states, 3 runs (126 to 157 atoms): 52 to 523 s each on 16 vCPUs (AMD EPYC).", "r²SCAN+rVV10 single point on a slab in our DFT code, with a search for lower electronic states, 2 runs (126 to 157 atoms): 325 to 450 s each on 16 vCPUs (AMD EPYC).", "optB88-vdW single point on a slab in our DFT code, with a search for lower electronic states, 2 runs (126 to 157 atoms): 91 to 97 s each on 16 vCPUs (AMD EPYC).", "RPBE single point on a slab in our DFT code, with a search for lower electronic states, 2 runs (126 to 157 atoms): 63 to 86 s each on 16 vCPUs (AMD EPYC).", "searches for saddles and their ends with a learned potential, and not DFT (157 atoms): 33 s on one shared H100.", "rev-vdW-DF2 force constants of an adsorbate by finite differences in our DFT code, 6 runs (157 atoms): 886 to 1,345 s each on 16 vCPUs (AMD EPYC)."]}